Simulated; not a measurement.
{"formula": "LiCm2RuO6", "space_group": "P2_1/c", "property": "electric field gradients and quadrupole couplings", "method": {"name": "r²SCAN", "program": "dft", "known_error": "In our tests on 74 crystals, none a known magnet or with a U, 83 quadrupole couplings lay typically 10% from the measured ones, but small ones can be far off, and in four salts with nearly degenerate d orbitals Fe's Mössbauer splittings were mostly 1.6 to 3 times too large."}, "notes": ["The gradients are for atoms at rest. Vzz is the tensor's principal value of largest size. A coupling is the size of eQVzz/h, for the isotope's tabulated quadrupole moment Q (Stone, IAEA, INDC(NDS)-0833, 2021). A site's number counts its element's sites in the structure's order.", "Spin–orbit coupling is left out, which can move the gradients at and beside Cm. In our tests it moved some heavy elements' by next to nothing, and Bi's in Bi₂Se₃ by over half.", "The gradients are those of the magnetic state, whose order, uneven filling of the orbitals or slight distortion can give a site a gradient or an asymmetry that the structure's symmetry forbids. Where it makes a site's atoms differ, the largest is given. An NQR line leaves out the hyperfine field of that order, which would split it.", "The remaining notes are on the crystal's structure and ground state.", "Nearly all the compounds of Cm from which the hull is built are copies of like elements' compounds, so a missing competing phase is likelier than usual.", "With spin–orbit coupling a gap in r²SCAN is usually too narrow, so it needn't be nearer the real one than the gap without.", "The magnetic orders were compared without spin–orbit coupling, which is strong on Ru, and can change which is lowest.", "r²SCAN can choose the wrong magnetic order, or give one to a crystal that really has none."], "caution": "The crystal's structure or ground state is in some doubt; see the notes after the results.", "structure": {"cell": {"a": 5.362, "b": 5.766, "c": 9.281, "beta": 124.59}, "sites": [["Li", "2a", 0, 0, 0], ["Cm", "4e", 0.2306, 0.0748, 0.7485], ["Ru", "2d", 0.5, 0, 0.5], ["O", "4e", 0.1519, 0.1827, 0.4514], ["O", "4e", 0.2678, 0.7105, 0.4446], ["O", "4e", 0.3574, 0.0324, 0.2549]], "relaxed_in": "r²SCAN", "starting_structure": "a guess, made by putting other elements into another crystal's structure, with its cell estimated from like compounds, by learned potentials and a fit to DFT's volumes"}, "values": {"sites": {"Li": {"Vzz_1e21_V_per_m2": -0.097, "asymmetry": 0.56, "Vzz_axis": "at 26° to its shortest bond (to O)", "isotope": "7Li", "quadrupole_coupling_size_MHz": 0.094, "highest_NQR_line_MHz": 0.049}, "Cm": {"Vzz_1e21_V_per_m2": null}, "Ru": {"Vzz_1e21_V_per_m2": 1.57, "asymmetry": 0.45, "isotope": "101Ru", "quadrupole_coupling_size_MHz": 17.5, "highest_NQR_line_MHz": 5.06}, "O1": {"Vzz_1e21_V_per_m2": 4.96, "asymmetry": 0.52, "isotope": "17O", "quadrupole_coupling_size_MHz": 3.07, "highest_NQR_line_MHz": 0.879}, "O2": {"Vzz_1e21_V_per_m2": 5.75, "asymmetry": 0.6, "isotope": "17O", "quadrupole_coupling_size_MHz": 3.56, "highest_NQR_line_MHz": 1.01}, "O3": {"Vzz_1e21_V_per_m2": 5.27, "asymmetry": 0.25, "isotope": "17O", "quadrupole_coupling_size_MHz": 3.26, "highest_NQR_line_MHz": 0.967}}}, "ground_state": {"method": "r²SCAN", "program": "dft", "energy_above_hull_meV_per_atom": 0, "magnetic_order": "ferrimagnetic"}, "notes_on_the_results": {"notes": ["In 10²¹ V/m², Vzz comes out as −27.2 (asymmetry 0.39) at Cm. That isn't given as a value, since the f shell may be partly filled, and this calculation can't be relied on for which of its orbitals are filled.", "The remaining notes are on the crystal's structure and ground state.", "Without a U, the gap in r²SCAN of a compound with moments on an open d shell can be several times too narrow."]}, "run_times": {"this_property": ["r²SCAN single point with electric field gradients (20 atoms, 168 k-points, spin-polarised): 50 s on 16 vCPUs (Intel Xeon)."]}}